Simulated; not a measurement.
{"formula": "InGaMo2O8", "space_group": "P-3m1", "property": "spin–orbit splittings at the band edges", "method": {"name": "r²SCAN with spin–orbit coupling", "program": "dft", "known_error": "In our tests on 11 semiconductors with no atom heavier than tellurium, r²SCAN's split-off energies were typically 5% under the measured ones (in Carrier and Wei, arXiv:cond-mat/0403409), while its gaps are usually too narrow, and its spin splittings have had only one test against measurement (Sakano et al., arXiv:1205.3005)."}, "notes": ["The bands, and so the gap, were made self-consistent with spin–orbit coupling, with no atom moved.", "The crystal has an inversion, which with time reversal keeps every level twofold, so no band's spins are split.", "Coordinates of k are in the reciprocal axes of the conventional cell.", "The remaining notes are on the crystal's structure and ground state.", "In our tests on oxides, the gap in r²SCAN with a U missed measured ones by 0.5 eV on average, and was about as often too wide as too narrow."], "values": {"r²SCAN_gap_without_the_coupling_eV": 3.37, "r²SCAN_gap_with_the_coupling_eV": 3.37, "valence_top_at": "A", "conduction_bottom_at": "near k = (0.46, 0, 0.37)", "valence_spin_splitting_meV": 0, "valence_spin_splitting_coefficient_α_eV_Å": 0, "conduction_spin_splitting_meV": 0, "conduction_spin_splitting_coefficient_α_eV_Å": 0}, "structure": {"cell": {"a": 5.658, "c": 7.205}, "sites": [["In", "1a", 0, 0, 0], ["Ga", "1b", 0, 0, 0.5], ["Mo", "2d", "1/3", "2/3", 0.2634], ["O", "2d", "1/3", "2/3", 0.0245], ["O", "6i", 0.1603, 0.8397, 0.3389]], "relaxed_in": "r²SCAN+U (U = 2.7 eV on Mo)", "starting_structure": "a calculated one from the Open Quantum Materials Database"}, "ground_state": {"method": "r²SCAN+U", "program": "dft", "energy_above_hull_meV_per_atom": 178, "magnetic_order": "none"}, "notes_on_the_results": {"notes": ["Without the coupling, neither edge is a threefold level that lies clear of the other bands, so no split-off energy is given."]}, "run_times": {"this_property": ["r²SCAN single point, 2 runs (12 atoms): 7 s (4×4×4 k-mesh) and 11 s (240 k-points) on 4 vCPUs (AMD EPYC).", "r²SCAN single point with band energies, 2 runs (12 atoms, 4×4×4 k-mesh): 8 s (bands at 16 k-points) and 10 s (bands at 40 k-points) on 4 vCPUs (AMD EPYC).", "r²SCAN+SOC single point with band energies (12 atoms, 4×4×4 k-mesh, with a search for the band edges over many further k-points): 8 s on 16 vCPUs (AMD EPYC).", "Together these used 4.5 vCPU-minutes."]}}